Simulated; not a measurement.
{"formula": "V2O5", "space_group": "C2/m", "property": "Seebeck coefficient against doping and temperature", "of": {"carriers": "holes"}, "method": {"name": "Boltzmann equation at a constant relaxation time, on r²SCAN's bands with spin–orbit coupling", "program": "The DFT code and BoltzTraP2 26.3.1", "known_error": "In our only tests with gaps over 1 eV in r²SCAN, on three oxides and TiCoSb, whose gaps reach 2.2 eV, it fell short of all 14 measured coefficients, typically by a third."}, "notes": ["BoltzTraP2 interpolated the bands from 370 k-points that symmetry leaves distinct, and misses further points near the edges by about 1 meV.", "Each mass is that of one parabolic band with as many holes and the same conductivity or Seebeck coefficient.", "While one sign of carrier conducts, the coefficient depends on how the relaxation time changes with energy, and not on its length. The second set of values has scattering in proportion to the density of states, which in doped crystals missed measurements by more, nearly always falling short, and sometimes had the wrong sign.", "Doping only moves the Fermi level in the static crystal's bands, which is crude at 10²¹ per cm³. Phonon drag and polarons are left out, and whether the crystal can be so doped or so heated isn't calculated.", "The remaining notes are on the crystal's structure and ground state.", "In our tests on thirteen oxides of pentavalent V, the gap in r²SCAN was from 13% narrower than the measured one to 30% wider, and more often wider."], "caution": "Some of these results are doubtful; see the notes after them.", "structure": {"cell": {"a": 11.46, "b": 3.545, "c": 4.395, "beta": 90.1}, "sites": [["V", "4i", 0.1483, 0, 0.1108], ["O", "2a", 0, 0, 0], ["O", "4i", 0.1456, 0, 0.4688], ["O", "4i", 0.3186, 0, -0.0035]], "relaxed_in": "r²SCAN", "starting_structure": "a calculated one from the Open Quantum Materials Database"}, "values": {"net_doping_per_cm3": [1e+18, 1e+19, 1e+20, 1e+21], "seebeck_coefficient_microvolt_per_K": {"300 K": [740, 542, 345, 162], "600 K": [813, 614, 416, 220], "900 K": [848, 650, 452, 254]}, "seebeck_coefficient_with_scattering_by_density_of_states_microvolt_per_K": {"300 K": [680, 482, 288, 127], "600 K": [785, 586, 389, 201], "900 K": [827, 629, 430, 235]}, "seebeck_coefficient_by_axis_microvolt_per_K": {"best conducting": {"300 K": [740, 542, 345, 163], "600 K": [812, 614, 416, 220], "900 K": [844, 645, 447, 248]}, "second": {"300 K": [747, 549, 350, 154], "600 K": [803, 605, 406, 209], "900 K": [842, 643, 445, 248]}, "third": {"300 K": [725, 527, 331, 152], "600 K": [850, 653, 456, 271], "900 K": [944, 746, 548, 357]}}, "conductivity_over_relaxation_time_1e18_per_ohm_m_s": {"300 K": [0.0099, 0.099, 0.98, 9.2], "600 K": [0.0084, 0.084, 0.84, 8.1], "900 K": [0.0075, 0.075, 0.74, 7.2]}, "conductivity_over_relaxation_time_by_axis_1e18_per_ohm_m_s": {"best conducting": {"300 K": [0.026, 0.26, 2.6, 24], "600 K": [0.022, 0.22, 2.2, 21], "900 K": [0.019, 0.19, 1.9, 19]}, "second": {"300 K": [0.0029, 0.029, 0.29, 2.7], "600 K": [0.0024, 0.024, 0.23, 2.2], "900 K": [0.002, 0.02, 0.2, 1.9]}, "third": {"300 K": [0.00096, 0.0096, 0.094, 0.81], "600 K": [0.00084, 0.0084, 0.083, 0.82], "900 K": [0.001, 0.01, 0.1, 1.1]}}, "fermi_level_below_the_valence_band_top_eV": {"300 K": [-0.16, -0.1, -0.04, 0.04], "600 K": [-0.37, -0.25, -0.13, 0.0], "900 K": [-0.61, -0.43, -0.25, -0.06]}, "conductivity_mass_in_electron_masses": {"300 K": [2.8, 2.8, 2.9, 3.1], "600 K": [3.4, 3.4, 3.4, 3.5], "900 K": [3.8, 3.8, 3.8, 3.9]}, "seebeck_mass_in_electron_masses": {"300 K": [6.7, 6.7, 6.8, 6.8], "600 K": [5.9, 5.9, 5.9, 5.7], "900 K": [5.2, 5.2, 5.2, 5.0]}, "highest_power_factor_over_relaxation_time_1e10_W_per_m_K2_s": {"300 K": 24, "600 K": 39, "900 K": 47}, "doping_at_that_power_factor_per_cm3": {"300 K": 1e+21, "600 K": 1e+21, "900 K": 1e+21}, "seebeck_coefficient_at_that_power_factor_microvolt_per_K": {"300 K": 162, "600 K": 220, "900 K": 254}, "gap_of_these_bands_eV": 2.04}, "ground_state": {"method": "r²SCAN", "program": "dft", "energy_above_hull_meV_per_atom": 13, "magnetic_order": "none"}, "notes_on_the_results": {"notes": ["The bands have a gap of 2.04 eV, against a gap of 2.04 eV without spin–orbit coupling.", "Within 0.3 eV of their top, the valence bands have maxima at the zone-boundary point k = (1, 0, −0.5) (one valley) and at a point near k = (0, 0.43, 0.5) (2 valleys, 0.16 eV lower). Here k is in the reciprocal axes of the conventional cell. Valleys with a barrier of under 15 meV between them count as one.", "The values without an axis are for grains of all orientations side by side. In so low a symmetry the axes are the conductivity's principal ones, which are found anew at each doping and temperature. It can conduct under 5% as well along the third as it does at best, so the coefficient there is of little use.", "The highest power factor is sought among the dopings of 10¹⁷ to 10²¹ per cm³ that give the coefficient the carriers' own sign, and leave the Fermi level within 0.5 eV of the gap. At 300, 600 and 900 K it is still rising at one of those limits.", "The remaining notes are on the crystal's structure and ground state.", "The crystal lies 13 meV per atom above another structure of this formula, one from our own calculations in space group P4/n."]}, "run_times": {"this_property": ["r²SCAN+SOC single point with band energies, 2 runs (7 atoms, 120 k-points): 10 s (bands at 137 k-points) and 11 s (bands at 273 k-points) on 16 vCPUs (AMD EPYC).", "BoltzTraP2, band interpolation and Boltzmann transport (7 atoms, 5 bands, 370 irreducible k-points): 5 s on 4 vCPUs (Intel Xeon).", "BoltzTraP2, band interpolation and search for valleys (7 atoms, 5 bands, 370 irreducible k-points): 2 s on 4 vCPUs (Intel Xeon).", "Together these used 6.1 vCPU-minutes."]}}